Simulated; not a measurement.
{"formula": "Y2BiGaS6", "space_group": "P2_1/m", "property": "one free layer's structure and bands, and the energy to peel it off the crystal", "method": {"name": "r²SCAN+rVV10, with HSE06 for the gap that is marked so", "program": "dft", "known_error": "In our tests its exfoliation energies lay within the wide scatter of measurements for three crystals and 35% under the one measurement for a fourth, the gaps of 11 monolayers were on average a fifth narrower than tunnelling spectra give on a substrate (which itself narrows them), and the ionisation energies of three dichalcogenides were within 0.15 eV of the usual values on a substrate, so that with the narrow gaps their affinities came out 0.4 to 0.6 eV too large, while wide-gap BN's ionisation energy was 1.5 eV too small. Those tests were all without HSE06."}, "notes": ["The layer's other figures leave out spin–orbit coupling.", "The layer was relaxed with about 14 Å of vacuum between its images, keeping its symmetry, and wasn't tested for distortions or unstable vibrations. Its cell is converged to about 0.3% by its stress, with any steps made between relaxations in fixed cells.", "The space group and the ground state are the bulk crystal's, as are the sizes of the errors in the later notes, though their warnings about the method hold for the layer too.", "The remaining notes are on the crystal's structure and ground state.", "Without spin–orbit coupling, the gap in r²SCAN+rVV10 of a compound of Pb, Bi or Po can be far wider than the real one, as it is in PbTe and Bi₂Te₃.", "With spin–orbit coupling a gap in r²SCAN+rVV10 is usually too narrow, so it needn't be nearer the real one than the gap without."], "caution": "Some of these results are doubtful; see the notes after them.", "values": {"exfoliation_energy_meV_per_Å2": 63.4, "exfoliation_energy_meV_per_atom": 157, "exfoliation_energy_without_relaxing_the_layer_meV_per_Å2": 86.7, "layer_band_gap_eV": 0.88, "layer_gap_is_direct": true, "layer_valence_top_at": "Γ", "layer_conduction_bottom_at": "Γ", "layer_band_gap_hse06_eV": 1.34, "layer_band_gap_with_spin_orbit_eV": 0.78, "layer_ionisation_energy_eV": 4.49, "layer_electron_affinity_eV": 3.61, "layer_magnetic_order": "none", "layer_thickness_between_outermost_nuclei_Å": 11.31, "layer_strain_when_freed_percent": {"least": 0.1, "greatest": 0.9}, "layer_spacing_in_the_crystal_Å": 10.19, "shortest_contact_between_layers_Å": 3.18}, "structure": {"free_layer": {"layer_group_in_its_standard_setting": "p2_1/m11", "cell": {"a": 3.892, "b": 12.844, "gamma": 90.0}, "columns": ["element", "x", "y", "height_Å"], "atoms": [["Y", 0.75, 0.6307, -2.377], ["Y", 0.75, 0.1098, -0.765], ["Y", 0.25, 0.8902, 0.765], ["Y", 0.25, 0.3693, 2.377], ["Bi", 0.25, 0.647, -5.656], ["Bi", 0.75, 0.353, 5.656], ["Ga", 0.25, 0.3301, -1.861], ["Ga", 0.75, 0.6699, 1.861], ["S", 0.75, 0.5241, -4.962], ["S", 0.25, 0.7545, -3.606], ["S", 0.75, 0.2654, -2.85], ["S", 0.25, 0.5045, -1.657], ["S", 0.25, 0.9893, -1.599], ["S", 0.75, 0.7497, -0.202], ["S", 0.25, 0.2503, 0.202], ["S", 0.75, 0.0107, 1.599], ["S", 0.75, 0.4955, 1.657], ["S", 0.25, 0.7346, 2.85], ["S", 0.75, 0.2455, 3.606], ["S", 0.25, 0.4759, 4.962]], "relaxed_in": "r²SCAN+rVV10"}, "bulk_crystal": {"cell": {"a": 11.39, "b": 3.888, "c": 12.734, "beta": 116.54}, "sites": [["Y", "2e", 0.0591, 0.25, 0.1474], ["Y", "2e", 0.2571, 0.25, 0.7239], ["Bi", "2e", 0.4112, 0.25, 0.1111], ["Ga", "2e", 0.8224, 0.25, 0.5966], ["S", "2e", 0.0317, 0.25, 0.7572], ["S", "2e", 0.2723, 0.25, 0.3716], ["S", "2e", 0.499, 0.25, 0.7306], ["S", "2e", 0.6411, 0.25, 0.1032], ["S", "2e", 0.842, 0.25, 0.9369], ["S", "2e", 0.8453, 0.25, 0.4321]], "relaxed_in": "r²SCAN+rVV10", "starting_structure": "a calculated one from the Open Quantum Materials Database"}}, "ground_state": {"method": "r²SCAN+rVV10", "program": "dft", "energy_above_hull_meV_per_atom": 44, "magnetic_order": "none"}, "notes_on_the_results": {"notes": ["Where the edges lie is less sure than the gap, since other valleys may come close.", "In HSE06, by the DFT code, at the same positions and without spin–orbit coupling, the layer's gap is 1.34 eV, direct or nearly so. The crystal's gap in HSE06 is 2.78 eV.", "In the DFT code's r²SCAN+rVV10, the layer's gap is 0.78 eV with spin–orbit coupling and 0.88 eV without. The gaps alone don't show whether it has inverted the bands.", "The shortest contact between the crystal's layers is Bi–S, which may be partly a chemical bond, unlike those in the van der Waals crystals of our tests.", "The longer bonds between the layers would make the crystal count as three-dimensional if all were about 0.1 Å shorter, so calling it layered says little about how firmly the layers hold."]}, "run_times": {"this_property": ["r²SCAN+rVV10 single point, 13 runs (20 atoms): from 7 s (36 k-points) to 31 s (12 k-points, spin-polarised, cell with vacuum) on 16 vCPUs (AMD EPYC), summing to 2.9 min.", "r²SCAN+rVV10 single point, 2 runs (20 atoms, 36 k-points): 19 to 22 s each on 4 vCPUs (AMD EPYC).", "r²SCAN+rVV10 relaxation in a fixed cell, 4 runs (20 atoms, 12 k-points, cell with vacuum): from 21 s (6 steps) to 33 s (8 steps) on 16 vCPUs (AMD EPYC), summing to 1.7 min.", "r²SCAN+rVV10 single point with band energies, 4 runs (20 atoms, cell with vacuum): from 17 s (16 k-points, bands at 10 k-points) to 33 s (24 k-points, bands at 48 k-points) on 16 vCPUs (AMD EPYC), summing to 96 s.", "HSE06 single point with band energies (20 atoms, 6 k-points, bands at 2 k-points, cell with vacuum): 41 s on 32 vCPUs (AMD EPYC).", "HSE06 single point with band energies (20 atoms, 18 k-points, bands at 6 k-points): 51 s on 16 vCPUs (AMD EPYC).", "r²SCAN+rVV10+SOC single point with band energies, 2 runs (20 atoms, 12 k-points, cell with vacuum): 51 s (with a search for the band edges over many further k-points) and 71 s (bands at 13 k-points) on 16 vCPUs (AMD EPYC).", "Together these used 2.8 vCPU-hours."]}}